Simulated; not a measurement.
{"material": "Fm-3m Pd(111) on P6₃/mmc C(0001)", "family": "joints between two conductors", "design": {"substrate": "C P6_3/mmc", "film": "Pd", "fit": 1}, "method": "One abrupt interface between two stoichiometric slabs in vacuum, at 0 K, with the film strained to the substrate. Indices are on the axes of each space group's standard setting. Each crystal was relaxed beforehand in r²SCAN+rVV10 in VASP. The learned potential PET-MAD ranked its faces and endings, and with D3 chose the arrangement, and but for magnetic metals and some other magnets set the film's thinning and inner displacements and each slab's far face, which DFT holds as they are. r²SCAN+rVV10 in our DFT code (PAW, 480 eV, dipole correction) relaxed up to 6 Å on each side of the interface, and the same atoms of each slab alone, for up to three pairs of endings. The values are those of the pair with the highest work of separation less the cost of its two cuts, which is the potential's less what the bare slabs gain in DFT.", "check_against_measurements": {"summary": "The works were compared with published values for 30 pairs. The 6 pairs of solid elements, whose values rest on estimated surface energies, were 0.27 J/m² off (root mean square), but the 24 of a metal on a carbide, nitride or boride, mostly measured as liquid drops and then raised by 28% (the median by which the solid metals' calculated surface energies exceed their liquids' measured surface tensions), were 1.3 J/m² too high on average, and their differences hardly beat predicting none (1.15 against 1.26 J/m²). The work functions of 41 faces, nearly all of elements, were 0.31 eV off, and 0.11 eV too low on average. Works between other compounds, and the distance, are unchecked. About a fifth of the library was added after this comparison: most of its magnets, ordered alloys and semimetals, every crystal of over 24 atoms, and those with Pr, Nd or a noble gas.", "properties": {"work of separation": {"bar": "missed, with an error in a change of 1.18 J/m², against a bar of 0.45 and 1.44 for predicting no change", "least_change_taken_as_resolved": "1.45 J/m²"}, "contact potential": {"bar": "missed, with an error in a change of 0.41 eV, against a bar of 0.30 and 0.82 for predicting no change", "least_change_taken_as_resolved": "0.45 eV"}}}, "warnings": ["Nothing tests how far the two crystals would react in time, or whether this interface could be grown. Other faces, endings or oxygen contents can give very different values."], "caution": "Some of these results are doubtful; see the notes after them.", "substrate": {"formula": "C", "space_group": "P6_3/mmc", "lattice_lengths_A": [2.456, 2.456, 6.64], "face": "(0001)", "cells_in_the_ending": 1, "outer_planes_before_relaxing": "C₂, C₂ at 3.3 Å", "bare_work_function_eV": 4.29}, "film": {"formula": "Pd", "space_group": "Fm-3m", "lattice_lengths_A": [3.897, 3.897, 3.897], "face": "(111)", "cells_in_the_ending": 1, "outer_planes_before_relaxing": "Pd, Pd at 2.3 Å", "note": "The lattice lengths are the unstrained crystal's, and the bare levels the strained film's.", "bare_work_function_eV": 5.3}, "fit": "7 cells of Pd(111) on 9 of C(0001), with [12-3] along [11-20], in 47.0 Å² and 114 atoms; the film is strained by +1.1% and +1.1% in the plane and −0.8% along its normal", "values": {"work_of_separation_J_per_m2": 0.62, "shortest_distance_across_A": 2.96, "contact_potential_eV": 1.0}, "standard_errors": {"contact_potential_eV": 0.14}, "definitions": {"work_of_separation_J_per_m2": "The energy to part the interface into two relaxed slabs, with the film still strained.", "shortest_distance_across_A": "The shortest distance between an atom of the substrate and one of the film.", "contact_potential_eV": "The film's work function less the substrate's, on the bare faces that join.", "standard_errors": "Rough allowances for tied endings, a field in a slab, charge in r²SCAN's bands or a semimetal's gap on the k-mesh. They aren't statistical, and leave out the method's own error."}, "search": ["the learned potential PET-MAD, with D3's dispersion, relaxed 32 placings, and has a work of separation of 0.74 J/m² for this one", "C ends, before relaxing and in one cell of its face, in C₂, C₂ at 3.3 Å"], "other_endings": [], "bonding": "shortest distance across 2.96 Å (Pd–C, the film's atom first); contacts within 1.17 times their covalent radii and 0.7 Å of both atoms' shortest: none", "structure": {"cell_A": [[7.368, 0.0, 0.0], [-3.684, 6.381, 0.0], [0.0, 0.0, 38.4]], "symbols": "C C C C C C C C C C C C C C C C C C C C C C C C C C C C C C C C C C C C C C C C C C C C C C C C C C C C C C C C C C C C C C C C C C C C C C C C Pd Pd Pd Pd Pd Pd Pd Pd Pd Pd Pd Pd Pd Pd Pd Pd Pd Pd Pd Pd Pd Pd Pd Pd Pd Pd Pd Pd Pd Pd Pd Pd Pd Pd Pd Pd Pd Pd Pd Pd Pd Pd", "substrate_atoms": 72, "positions_from_the_learned_potential_A": [[3.66, 6.38, 7.0], [-0.02, 1.41, 7.0], [3.68, 6.38, 10.51], [1.22, 0.71, 10.51], [0.01, 0.01, 13.98], [0.01, 1.43, 13.98], [-3.68, 6.37, 17.51], [1.24, 0.7, 17.51], [6.12, 2.12, 7.0], [-1.25, 3.54, 7.0], [6.13, 2.12, 10.51], [-0.01, 2.83, 10.51], [-1.22, 2.13, 13.98], [-1.22, 3.55, 13.98], [-1.22, 2.12, 17.51], [0.01, 2.83, 17.51], [4.89, 4.25, 7.0], [-2.48, 5.67, 7.0], [4.91, 4.25, 10.51], [-1.23, 4.96, 10.51], [-2.45, 4.26, 13.98], [-2.45, 5.68, 13.98], [-2.45, 4.24, 17.51], [-1.22, 4.95, 17.49], [-1.25, 6.38, 7.0], [2.44, 1.41, 7.0], [-1.23, 6.38, 10.51], [3.68, 0.71, 10.51], [2.47, 0.01, 13.98], [2.47, 1.43, 13.98], [-1.22, 6.37, 17.49], [3.69, 0.7, 17.49], [1.21, 2.12, 7.0], [1.21, 3.54, 7.0], [1.22, 2.12, 10.51], [2.45, 2.83, 10.51], [1.24, 2.13, 13.98], [1.24, 3.55, 13.98], [1.24, 2.12, 17.51], [2.46, 2.82, 17.51], [-0.02, 4.25, 7.0], [-0.02, 5.67, 7.0], [-0.01, 4.25, 10.51], [1.22, 4.96, 10.51], [0.01, 4.26, 13.98], [0.01, 5.68, 13.98], [0.01, 4.24, 17.49], [1.23, 4.95, 17.49], [1.21, 6.38, 7.0], [4.89, 1.41, 7.0], [1.22, 6.38, 10.51], [6.13, 0.71, 10.51], [4.92, 0.01, 13.98], [4.92, 1.43, 13.98], [1.24, 6.37, 17.49], [6.15, 0.7, 17.51], [3.66, 2.12, 7.0], [3.66, 3.54, 7.0], [3.68, 2.12, 10.51], [4.91, 2.83, 10.51], [3.69, 2.13, 13.98], [3.69, 3.55, 13.98], [3.69, 2.11, 17.51], [4.92, 2.82, 17.51], [2.44, 4.25, 7.0], [2.44, 5.67, 7.0], [2.45, 4.25, 10.51], [3.68, 4.96, 10.51], [2.47, 4.26, 13.98], [2.47, 5.68, 13.98], [2.46, 4.24, 17.51], [3.69, 4.95, 17.51], [2.63, 2.3, 31.4], [3.16, 0.77, 29.17], [0.0, 5.64, 26.96], [2.63, 2.3, 24.76], [3.15, 0.78, 22.55], [4.2, 2.0, 20.34], [0.53, 4.12, 31.4], [1.05, 2.6, 29.17], [1.58, 1.08, 26.96], [0.53, 4.12, 24.76], [1.05, 2.6, 22.55], [2.11, 3.83, 20.34], [0.0, 1.38, 31.4], [-3.16, 6.24, 29.17], [-2.63, 4.73, 26.96], [-0.0, 1.39, 24.75], [-3.16, 6.25, 22.55], [1.57, 1.08, 20.34], [-1.58, 5.94, 31.4], [-1.05, 4.42, 29.17], [-0.53, 2.9, 26.96], [-1.58, 5.94, 24.76], [-1.05, 4.42, 22.55], [0.0, 5.64, 20.35], [5.26, 3.21, 31.4], [5.79, 1.69, 29.17], [6.32, 0.17, 26.96], [5.26, 3.21, 24.76], [5.79, 1.69, 22.55], [-0.52, 2.9, 20.34], [4.74, 0.47, 31.4], [1.58, 5.33, 29.17], [2.11, 3.82, 26.96], [4.74, 0.48, 24.76], [1.58, 5.34, 22.55], [6.32, 0.18, 20.34], [3.16, 5.03, 31.4], [3.69, 3.51, 29.17], [4.21, 1.99, 26.96], [3.16, 5.03, 24.76], [3.68, 3.52, 22.56], [-2.62, 4.72, 20.34]], "relaxed_positions_A": [[3.66, 6.38, 7.0], [-0.02, 1.41, 7.0], [3.68, 6.38, 10.51], [1.22, 0.71, 10.51], [0.01, 0.0, 13.96], [0.01, 1.42, 13.97], [-3.67, 6.37, 17.4], [1.24, 0.7, 17.4], [6.12, 2.12, 7.0], [-1.25, 3.54, 7.0], [6.13, 2.12, 10.51], [-0.01, 2.83, 10.51], [-1.21, 2.13, 13.96], [-1.21, 3.55, 13.96], [-1.22, 2.12, 17.4], [0.01, 2.83, 17.4], [4.89, 4.25, 7.0], [-2.48, 5.67, 7.0], [4.91, 4.25, 10.51], [-1.23, 4.96, 10.51], [-2.44, 4.26, 13.96], [-2.44, 5.67, 13.96], [-2.45, 4.25, 17.4], [-1.22, 4.95, 17.38], [-1.25, 6.38, 7.0], [2.44, 1.41, 7.0], [-1.23, 6.38, 10.51], [3.68, 0.71, 10.51], [2.47, 0.0, 13.96], [2.47, 1.42, 13.96], [-1.22, 6.37, 17.38], [3.69, 0.7, 17.38], [1.21, 2.12, 7.0], [1.21, 3.54, 7.0], [1.22, 2.12, 10.51], [2.45, 2.83, 10.51], [1.24, 2.13, 13.96], [1.24, 3.55, 13.96], [1.24, 2.12, 17.4], [2.46, 2.83, 17.4], [-0.02, 4.25, 7.0], [-0.02, 5.67, 7.0], [-0.01, 4.25, 10.51], [1.22, 4.96, 10.51], [0.01, 4.26, 13.96], [0.01, 5.67, 13.96], [0.01, 4.25, 17.38], [1.24, 4.95, 17.38], [1.21, 6.38, 7.0], [4.89, 1.41, 7.0], [1.22, 6.38, 10.51], [6.13, 0.71, 10.51], [4.93, 0.0, 13.96], [4.93, 1.42, 13.96], [1.24, 6.37, 17.38], [6.15, 0.7, 17.4], [3.66, 2.12, 7.0], [3.66, 3.54, 7.0], [3.68, 2.12, 10.51], [4.91, 2.83, 10.51], [3.7, 2.13, 13.96], [3.7, 3.55, 13.96], [3.69, 2.12, 17.4], [4.92, 2.83, 17.4], [2.44, 4.25, 7.0], [2.44, 5.67, 7.0], [2.45, 4.25, 10.51], [3.68, 4.96, 10.51], [2.47, 4.26, 13.96], [2.47, 5.67, 13.96], [2.46, 4.25, 17.4], [3.69, 4.96, 17.4], [2.63, 2.3, 31.41], [3.15, 0.78, 29.18], [-0.0, 5.64, 26.98], [2.63, 2.3, 24.77], [3.16, 0.78, 22.57], [4.21, 1.99, 20.32], [0.52, 4.12, 31.41], [1.05, 2.6, 29.18], [1.57, 1.09, 26.98], [0.52, 4.13, 24.77], [1.06, 2.61, 22.56], [2.11, 3.82, 20.32], [-0.0, 1.39, 31.41], [-3.16, 6.25, 29.18], [-2.64, 4.73, 26.98], [-0.0, 1.39, 24.77], [-3.15, 6.25, 22.56], [1.58, 1.08, 20.32], [-1.58, 5.95, 31.41], [-1.06, 4.43, 29.18], [-0.53, 2.91, 26.98], [-1.58, 5.95, 24.77], [-1.05, 4.42, 22.57], [0.0, 5.64, 20.35], [5.26, 3.21, 31.41], [5.79, 1.69, 29.18], [6.31, 0.17, 26.98], [5.26, 3.21, 24.77], [5.79, 1.69, 22.56], [-0.52, 2.9, 20.32], [4.73, 0.48, 31.41], [1.58, 5.34, 29.18], [2.1, 3.82, 26.98], [4.73, 0.48, 24.77], [1.59, 5.34, 22.57], [6.32, 0.17, 20.32], [3.16, 5.04, 31.41], [3.68, 3.51, 29.18], [4.21, 2.0, 26.98], [3.16, 5.04, 24.77], [3.69, 3.52, 22.57], [-2.63, 4.72, 20.32]], "largest_force_eV_per_A": 0.041}, "notes_on_the_results": {"warnings": ["C has few states at its Fermi level, which its faces, strain or doping can therefore move, and it's calculated without spin–orbit coupling. On this k-mesh its slab shows a gap of 0.28 eV, within which that level is unsure, and the standard errors allow half of it."]}, "run_times": ["structure search with the learned potential PET-MAD and D3 (114 atoms): 498 s on 16 vCPUs (AMD EPYC).", "r²SCAN+rVV10 relaxation of a slab in our DFT code, 3 runs (42 to 114 atoms): 48 to 285 s each on 16 vCPUs (AMD EPYC).", "r²SCAN+rVV10 single point of a slab in our DFT code (114 atoms): 215 s on 60 vCPUs (AMD EPYC).", "r²SCAN+rVV10 single point of a slab in our DFT code, 2 runs (42 to 72 atoms): 119 to 147 s each on 16 vCPUs (AMD EPYC)."]}